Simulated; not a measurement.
{"material": "amorphous SiO₂/largely crystalline HfO₂ with an oxide layer of 75% Zr and 25% Sc", "family": "dipole layers between amorphous silica and largely crystalline hafnia", "design": {"dopant": "Zr", "codopant": "Sc", "share": 25}, "added_cations_1e14_per_cm2": {"Sc": 1.81, "Zr": 5.44}, "method": "Learned potentials made this structure. NEP89 quenched the two films, and PET-MAD relaxed them, and then, with every mass set to 25 u, melted the middle of the stack at 5000 K, held it at 3200 K for 4.5 ps, cooled it to 1400 K in 9 ps and then to 100 K, and relaxed it. r²SCAN at 500 eV (PAW, Γ point, dipole correction) then relaxed it for up to 12 steps, towards 0.12 eV/Å. Atoms tagged 0 stayed where the potentials put them, and those tagged 2 moved as one body. The undoped stacks' and crystalline oxides' values were calculated beforehand in the DFT code, with the same PAW files. A threshold shift is the vacuum step of a blank, which is the same stack with a layer of HfO₂, less this stack's.", "check_against_measurements": "This method missed its check: for six elements, differences between mean shifts were 0.32 V off, where 0.25 was allowed and predicting no change gives 0.44. That supports a large change's direction, and not its size. The other quantities are unchecked. Measured with Sc alone, in other stacks: −0.05 V for a whole film of its oxide, with fixed charge taken out (Adachi et al., ECS Transactions 11(4), 157, 2007). No measured shift was compared for Zr.", "limits": "There is no silicon channel, gate metal or fixed charge, and the layer was put at the interface by hand. The potentials have no explicit long-range electrostatics. PET-MAD's energies favour large dipoles more than r²SCAN's do, so it probably exaggerates differences between layers. The slab's free faces can set its gap. The melt's height is fixed by an assumed volume for each oxide, which the added thickness mostly repeats.", "note": "This is one small glass. Its step scatters from glass to glass by 0.6 to 1.2 V, depending on the layer, so only the mean of many is a prediction. A state's shares are as the DFT code divides it among the atoms, and another division would give other shares.", "zero_of_the_shifts": "The blank only adds HfO₂ to HfO₂, which should shift nothing, yet its vacuum step lies 0.26 ± 0.05 V from that of the stack with no layer, for an unknown cause. So the zero of these shifts is unsure by about that much, and those from the blank were mostly more negative than the measured ones. This layer's mean shift is negative from the blank and positive from the stack with no layer, so the calculation doesn't show which way it moves a threshold.", "threshold_shift_of_all_cells_V": {"mean": -0.095, "standard_error": 0.066, "cells": 127, "mean_from_the_stack_with_no_layer": 0.167}, "r2SCAN": {"vacuum_step_hafnia_less_silica_eV": -1.516, "slab_gap_eV": 4.305, "highest_filled_state_shares": {"O": 0.95, "Si": 0.02, "Hf": 0.01, "Zr": 0.01, "Sc": 0.01}, "lowest_empty_state_shares": {"O": 0.39, "Si": 0.0, "Hf": 0.61, "Zr": 0.0, "Sc": 0.0}, "threshold_shift_V": 0.25, "largest_force_left_eV_per_angstrom": 0.091, "dopants": {"Sc": {"effective_coordination_number": 3.99, "oxygen_bond_angstrom": 2.013, "share_of_its_oxygens_on_Si": 0.38, "share_of_its_oxygens_on_Hf": 0.12}, "Zr": {"effective_coordination_number": 5.64, "oxygen_bond_angstrom": 2.102, "share_of_its_oxygens_on_Si": 0.28, "share_of_its_oxygens_on_Hf": 0.52}}, "Si_O_Si_bridges": 43, "oxygens_on_one_Si": 10, "O_O_bonds": 0}, "structure_from_the_learned_potentials": {"cell_angstrom": [10.5, 10.5, 29.0], "elements": "O O Si O O O O O O Si Si O Si Si Si O O O Si O O O Si O O O Si Si O O Si O O O Si O Si O O Si O O O O O Si O Si O Si Si O O Si Si Si O O O O O Si O O O O Si Si O O O O Hf O O Hf Hf O O Hf O O O Hf O O O O O O O O O Hf O O O Hf Hf O O Hf O Hf O O Hf O Hf O Hf O O O Hf O Hf Hf O O O O O Hf Hf O Hf Hf Hf Hf O O O O O O Hf O O O O Hf O O Zr O O O Sc Zr O O O Zr Zr O O O O Zr O Zr O O Sc O O", "tags": "01111011100000101111101111100001011011100010001001100011011011101101010121122121111122211211222211222111122221212111122222112112111111221122222211111111111111111111111", "positions_angstrom": [[4.499, 5.243, 8.015], [1.913, 2.829, 9.809], [7.403, 6.308, 12.664], [7.636, 9.264, 15.278], [1.977, 7.658, 10.873], [5.368, 9.921, 7.845], [6.816, 4.832, 12.917], [9.426, 0.1, 10.08], [8.136, 6.192, 11.202], [0.792, 3.009, 8.666], [7.914, 2.068, 6.392], [8.447, 5.785, 8.525], [2.76, 0.124, 5.651], [0.438, 2.083, 5.881], [8.81, 6.712, 9.819], [2.792, 8.955, 5.238], [1.368, 3.016, 15.98], [8.363, 8.282, 9.824], [0.543, 4.585, 13.075], [4.064, 6.864, 14.309], [9.368, 9.042, 12.297], [0.823, 3.657, 5.496], [3.52, 8.099, 10.636], [6.092, 1.273, 9.788], [7.198, 10.167, 11.434], [8.294, 2.04, 11.329], [4.576, 3.012, 11.742], [3.788, 9.513, 8.039], [1.086, 4.467, 7.947], [6.609, 2.054, 5.386], [2.963, 7.455, 6.069], [4.459, 6.846, 10.113], [4.731, 3.863, 5.761], [3.373, 1.902, 11.582], [4.024, 5.357, 9.591], [4.02, 1.155, 5.233], [1.857, 2.412, 11.382], [10.43, 6.675, 9.662], [4.015, 8.535, 12.078], [8.201, 5.135, 7.068], [9.337, 1.757, 5.638], [6.716, 5.608, 6.499], [0.514, 1.524, 11.551], [8.079, 3.522, 7.096], [2.84, 0.066, 7.27], [6.01, 0.874, 8.261], [4.611, 4.105, 10.512], [5.057, 2.26, 5.919], [9.622, 5.495, 6.298], [9.67, 1.606, 10.605], [6.89, 1.237, 11.195], [3.342, 8.028, 7.546], [1.396, 0.926, 5.191], [5.08, 5.308, 6.486], [1.224, 6.28, 10.523], [4.773, 8.015, 13.396], [7.493, 1.018, 7.582], [3.575, 1.176, 14.89], [0.969, 5.512, 14.308], [1.676, 6.366, 6.085], [2.413, 5.387, 9.851], [4.074, 10.244, 15.448], [9.909, 2.764, 9.486], [4.261, 6.503, 5.688], [3.563, 9.392, 9.644], [1.754, 3.457, 12.691], [0.707, 5.04, 6.435], [8.619, 9.45, 10.941], [0.707, 1.94, 7.463], [4.332, 3.705, 13.189], [5.08, 1.998, 7.532], [5.89, 2.117, 12.107], [9.164, 4.72, 22.27], [5.71, 10.188, 20.086], [4.264, 4.008, 15.721], [3.913, 2.133, 23.376], [7.413, 2.134, 23.378], [4.212, 5.018, 18.131], [5.662, 6.082, 23.75], [2.167, 8.958, 18.06], [2.11, 0.179, 20.123], [5.83, 7.453, 19.476], [2.222, 7.642, 19.856], [9.287, 8.759, 18.443], [0.409, 8.856, 21.994], [9.165, 3.278, 23.8], [3.912, 8.856, 21.991], [8.094, 7.149, 17.78], [7.037, 2.286, 15.002], [3.916, 6.134, 21.792], [7.4, 4.525, 18.346], [0.524, 7.579, 17.946], [7.407, 8.854, 21.992], [9.157, 9.968, 22.277], [7.41, 6.136, 21.792], [9.158, 0.834, 23.75], [2.252, 5.004, 19.942], [0.56, 6.376, 19.701], [5.66, 9.972, 22.28], [7.417, 3.606, 21.984], [2.162, 3.275, 23.793], [0.251, 1.015, 19.66], [2.285, 5.661, 16.608], [5.601, 3.528, 18.652], [9.244, 4.962, 20.104], [0.413, 6.136, 21.79], [5.665, 4.722, 22.269], [5.661, 0.837, 23.756], [0.409, 7.379, 23.38], [9.113, 10.168, 20.089], [3.911, 7.38, 23.38], [5.391, 10.459, 16.454], [9.156, 8.524, 23.804], [5.675, 5.005, 20.18], [9.307, 3.685, 18.304], [9.265, 7.501, 19.966], [7.512, 6.175, 19.607], [0.411, 2.132, 23.374], [2.16, 6.08, 23.746], [3.915, 3.604, 21.982], [2.161, 0.833, 23.747], [0.408, 0.885, 21.791], [7.53, 9.901, 18.053], [7.335, 0.958, 19.624], [7.407, 7.38, 23.381], [0.386, 5.062, 18.116], [2.236, 3.961, 17.88], [2.16, 9.967, 22.275], [5.532, 8.953, 18.062], [3.954, 6.41, 19.642], [2.813, 9.45, 16.182], [8.959, 2.198, 19.714], [5.697, 2.262, 20.187], [0.376, 10.12, 18.161], [3.918, 0.885, 21.793], [2.16, 8.523, 23.803], [4.023, 0.992, 19.756], [6.587, 1.861, 17.906], [7.408, 0.886, 21.794], [0.413, 3.605, 21.98], [5.658, 8.527, 23.809], [2.164, 4.719, 22.269], [9.161, 6.082, 23.748], [5.663, 3.28, 23.795], [0.312, 6.061, 16.138], [6.342, 5.498, 15.625], [9.834, 3.616, 13.517], [9.784, 7.798, 15.714], [9.342, 9.252, 14.262], [7.602, 7.204, 15.739], [4.769, 9.373, 14.264], [5.76, 7.732, 16.485], [6.21, 7.441, 12.862], [6.016, 3.893, 14.437], [4.314, 6.179, 16.173], [3.646, 2.546, 18.516], [9.384, 0.692, 14.902], [0.812, 2.672, 18.72], [9.427, 4.529, 16.22], [7.428, 0.747, 16.169], [8.388, 6.724, 13.885], [9.947, 2.646, 15.303], [3.764, 7.541, 17.874], [3.86, 10.001, 18.472], [2.964, 2.966, 14.63], [8.989, 2.069, 17.033], [0.524, 5.449, 11.725]]}, "structure_after_r2SCAN": {"cell_angstrom": [10.5, 10.5, 29.0], "elements": "O O Si O O O O O O Si Si O Si Si Si O O O Si O O O Si O O O Si Si O O Si O O O Si O Si O O Si O O O O O Si O Si O Si Si O O Si Si Si O O O O O Si O O O O Si Si O O O O Hf O O Hf Hf O O Hf O O O Hf O O O O O O O O O Hf O O O Hf Hf O O Hf O Hf O O Hf O Hf O Hf O O O Hf O Hf Hf O O O O O Hf Hf O Hf Hf Hf Hf O O O O O O Hf O O O O Hf O O Zr O O O Sc Zr O O O Zr Zr O O O O Zr O Zr O O Sc O O", "tags": "01111011100000101111101111100001011011100010001001100011011011101101010121122121111122211211222211222111122221212111122222112112111111221122222211111111111111111111111", "positions_angstrom": [[4.499, 5.243, 8.015], [1.997, 2.787, 9.727], [7.698, 6.329, 12.565], [8.184, 9.251, 15.198], [2.095, 7.67, 10.897], [5.368, 9.921, 7.845], [7.134, 4.848, 12.841], [9.584, 0.149, 10.022], [8.403, 6.206, 11.118], [0.792, 3.009, 8.666], [7.914, 2.068, 6.392], [8.447, 5.785, 8.525], [2.76, 0.124, 5.651], [0.438, 2.083, 5.881], [8.973, 6.745, 9.719], [2.792, 8.955, 5.238], [1.837, 3.046, 15.888], [8.533, 8.315, 9.729], [0.819, 4.651, 13.008], [4.503, 6.916, 14.267], [9.607, 9.072, 12.174], [0.823, 3.657, 5.496], [3.636, 8.114, 10.647], [6.159, 1.265, 9.792], [7.358, 10.135, 11.359], [8.418, 1.996, 11.374], [4.755, 3.035, 11.693], [3.788, 9.513, 8.039], [1.086, 4.467, 7.947], [6.609, 2.054, 5.386], [2.963, 7.455, 6.069], [4.545, 6.859, 10.096], [4.731, 3.863, 5.761], [3.543, 1.93, 11.526], [4.108, 5.369, 9.589], [4.02, 1.155, 5.233], [2.021, 2.433, 11.31], [10.59, 6.692, 9.53], [4.203, 8.536, 12.069], [8.201, 5.135, 7.068], [9.337, 1.757, 5.638], [6.716, 5.608, 6.499], [0.669, 1.562, 11.553], [8.079, 3.522, 7.096], [2.84, 0.066, 7.27], [6.01, 0.874, 8.261], [4.757, 4.122, 10.466], [5.057, 2.26, 5.919], [9.622, 5.495, 6.298], [9.8, 1.623, 10.638], [7.014, 1.202, 11.17], [3.342, 8.028, 7.546], [1.396, 0.926, 5.191], [5.08, 5.308, 6.486], [1.336, 6.317, 10.476], [5.137, 8.052, 13.289], [7.493, 1.018, 7.582], [4.121, 1.23, 14.781], [1.408, 5.531, 14.208], [1.676, 6.366, 6.085], [2.504, 5.374, 9.853], [4.639, 10.304, 15.334], [9.958, 2.819, 9.548], [4.261, 6.503, 5.688], [3.605, 9.403, 9.65], [1.994, 3.528, 12.565], [0.707, 5.04, 6.435], [8.795, 9.467, 10.856], [0.707, 1.94, 7.463], [4.62, 3.793, 13.117], [5.08, 1.998, 7.532], [6.044, 2.107, 12.098], [9.831, 4.779, 22.149], [6.374, 10.239, 19.979], [4.716, 3.973, 15.666], [4.579, 2.192, 23.254], [8.079, 2.193, 23.256], [4.846, 5.062, 18.022], [6.328, 6.142, 23.629], [2.801, 9.025, 17.99], [2.766, 0.201, 19.986], [6.458, 7.497, 19.359], [2.851, 7.688, 19.762], [9.917, 8.797, 18.32], [1.075, 8.916, 21.873], [9.832, 3.337, 23.678], [4.579, 8.915, 21.87], [8.693, 7.186, 17.692], [7.556, 2.312, 14.915], [4.583, 6.193, 21.67], [8.036, 4.552, 18.267], [1.149, 7.628, 17.818], [8.073, 8.914, 21.871], [9.824, 10.028, 22.156], [8.077, 6.195, 21.67], [9.825, 0.893, 23.628], [2.902, 5.05, 19.829], [1.2, 6.429, 19.585], [6.327, 10.032, 22.159], [8.084, 3.665, 21.862], [2.828, 3.335, 23.672], [0.896, 1.052, 19.542], [2.864, 5.679, 16.5], [6.234, 3.564, 18.542], [9.895, 5.016, 19.992], [1.08, 6.196, 21.669], [6.332, 4.781, 22.147], [6.328, 0.896, 23.635], [1.076, 7.438, 23.259], [9.757, 10.212, 19.967], [4.578, 7.439, 23.259], [5.971, 10.484, 16.319], [9.823, 8.583, 23.683], [6.313, 5.058, 20.064], [9.943, 3.731, 18.223], [9.911, 7.554, 19.852], [8.142, 6.22, 19.494], [1.078, 2.192, 23.252], [2.827, 6.14, 23.625], [4.582, 3.664, 21.86], [2.827, 0.893, 23.626], [1.075, 0.944, 21.669], [8.153, 9.939, 17.934], [7.985, 1.006, 19.508], [8.074, 7.439, 23.26], [1.025, 5.092, 18.032], [2.87, 3.987, 17.764], [2.827, 10.027, 22.154], [6.174, 8.982, 17.936], [4.591, 6.452, 19.527], [3.409, 9.528, 16.118], [9.612, 2.234, 19.612], [6.356, 2.32, 20.086], [1.0, 10.163, 18.048], [4.585, 0.944, 21.671], [2.827, 8.582, 23.681], [4.687, 1.034, 19.637], [7.169, 1.87, 17.804], [8.075, 0.945, 21.672], [1.08, 3.665, 21.858], [6.324, 8.586, 23.688], [2.831, 4.779, 22.147], [9.828, 6.142, 23.627], [6.33, 3.339, 23.674], [0.886, 6.088, 16.07], [6.833, 5.452, 15.523], [10.121, 3.705, 13.503], [10.308, 7.768, 15.568], [9.824, 9.255, 14.132], [8.142, 7.161, 15.646], [5.276, 9.42, 14.129], [6.341, 7.739, 16.375], [6.515, 7.462, 12.656], [6.411, 3.838, 14.338], [4.87, 6.203, 16.086], [4.283, 2.588, 18.423], [9.896, 0.702, 14.808], [1.461, 2.705, 18.618], [9.975, 4.593, 16.181], [7.994, 0.756, 16.055], [8.728, 6.765, 13.744], [10.412, 2.67, 15.219], [4.361, 7.574, 17.768], [4.524, 10.022, 18.384], [3.376, 2.991, 14.548], [9.556, 2.1, 16.956], [0.623, 5.525, 11.687]]}, "run_times": ["melt and quench of 2 cells with the learned potential PET-MAD, 64 runs (167 atoms): 2,352 to 5,204 s each on 4 vCPUs (AMD EPYC, Intel Xeon).", "r²SCAN relaxation, 128 runs (167 atoms): 99 to 1,208 s each on 16 vCPUs (AMD EPYC, Intel Xeon).", "HSE06 single point, 4 runs (167 atoms): 460 to 646 s each on 16 vCPUs (AMD EPYC)."]}